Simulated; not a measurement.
{"formula": "BaCeAuTeSe2", "space_group": "Cmcm", "property": "electric field gradients and quadrupole couplings", "method": {"name": "r²SCAN+rVV10", "program": "dft", "known_error": "These runs use the DFT code's usual PAW data, as the ground state did."}, "notes": ["The gradients are for atoms at rest. Vzz is the tensor's principal value of largest size. A coupling is the size of eQVzz/h, for the isotope's tabulated quadrupole moment Q (Stone, IAEA, INDC(NDS)-0833, 2021).", "Spin–orbit coupling is left out, which can move the gradients at and beside Ce, Au and Te. In our tests it moved some heavy elements' by next to nothing, and Bi's in Bi₂Se₃ by over half.", "The gradients are those of the magnetic state, whose order, uneven filling of the orbitals or slight distortion can give a site a gradient or an asymmetry that the structure's symmetry forbids. Where it makes a site's atoms differ, the largest is given. An NQR line leaves out the hyperfine field of that order, which would split it.", "The remaining notes are on the crystal's structure and ground state.", "r²SCAN leaves the 4f electron of trivalent Ce at the Fermi level, which can make an insulator a metal. A partly filled 4f shell has several states in r²SCAN, and a calculation can end in one that is up to 0.1 eV per atom above the lowest.", "r²SCAN+rVV10 can choose the wrong magnetic order, or give one to a crystal that really has none."], "caution": "Some of these results are doubtful; see the notes after them.", "values": {"sites": {"Ba": {"Vzz_1e21_V_per_m2": -3.59, "asymmetry": 0.32, "isotope": "137Ba", "quadrupole_coupling_size_MHz": 20.5, "highest_NQR_line_MHz": 10.4}, "Ce": {"Vzz_1e21_V_per_m2": null}, "Au": {"Vzz_1e21_V_per_m2": 5.67, "asymmetry": 0.89, "Vzz_axis": "along a", "isotope": "197Au", "quadrupole_coupling_size_MHz": 75.0, "highest_NQR_line_MHz": 42.2}, "Te": {"Vzz_1e21_V_per_m2": -22.9, "asymmetry": 0.38}, "Se": {"Vzz_1e21_V_per_m2": 20.2, "asymmetry": 0.08}}}, "structure": {"cell": {"a": 4.353, "b": 14.618, "c": 11.459}, "sites": [["Ba", "4c", 0, 0.2274, 0.25], ["Ce", "4a", 0, 0, 0], ["Au", "4c", 0, 0.5282, 0.25], ["Te", "4c", 0, 0.9092, 0.25], ["Se", "8f", 0, 0.3662, 0.5639]], "relaxed_in": "r²SCAN+rVV10", "starting_structure": "a calculated one from the Open Quantum Materials Database"}, "ground_state": {"method": "r²SCAN+rVV10", "program": "dft", "energy_above_hull_meV_per_atom": 57, "magnetic_order": "ferromagnetic", "kind_of_order_is_decided_in_this_method": false}, "notes_on_the_results": {"notes": ["In 10²¹ V/m², Vzz comes out as +2.3 (asymmetry 0.47) at Ce. That isn't given as a value, since the f shell may be partly filled, and this calculation can't be relied on for which of its orbitals are filled.", "By Löwdin's projections in the DFT code, Au's d orbitals hold 9.73 electrons, and dxy + dx²−y² − (dxz + dyz)/2 − dz² is −0.01, with z along the axis of Vzz. These counts move charge from anions to cations, so they compare only between sites with like neighbours, and to about 0.03 electron. A positive imbalance makes Vzz more positive, but uneven p orbitals, which aren't counted, often outweigh it.", "The gradient at Au is less sure than the known error says. Those of linear gold(I) were 11 to 38% too small, and those of square-planar gold(III) up to 1.9 mm/s off, most of all where the measured one is near zero.", "Where the asymmetry is near 1, Vzz's sign and axis say little.", "The remaining notes are on the crystal's structure and ground state.", "The magnetic order is undecided, since the states that were compared may fill their orbitals differently.", "Beside the open 4f shell of trivalent Ce, the gap in r²SCAN+rVV10 usually opens at the 4f levels, and one of this size was typically a third of HSE06's in our tests."]}, "run_times": {"this_property": ["r²SCAN+rVV10 single point with electric field gradients, 3 runs (12 atoms, 120 k-points, spin-polarised): 87 s to 5.2 min each on 4 vCPUs (Intel Xeon), summing to 10 min.", "r²SCAN+rVV10 search for the lowest filling of the orbitals with electric field gradients (12 atoms, 120 k-points, spin-polarised): 24 min on 4 vCPUs (Intel Xeon).", "r²SCAN+rVV10 single point (12 atoms, 120 k-points, spin-polarised): 7.0 min on 16 vCPUs (Intel Xeon).", "Together these used 4.2 vCPU-hours."]}}